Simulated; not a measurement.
{"formula": "GeOF2", "space_group": "C2/m", "property": "orbital make-up of the electronic states", "method": {"name": "r²SCAN+rVV10, with Löwdin's projections of the states", "program": "our DFT code", "known_error": "In our tests on 61 crystals, our DFT code and VASP agreed within 0.05 eV on a centre and 1 point on a share nine times in ten, but another choice of orbitals often changes a share by 10 to 60% of itself, and typically moves a centre by 0.1 eV, or by 0.3 for an early metal's d and 0.7 for a metal's p."}, "notes": ["Our DFT code projects the states on free atoms' orbitals, made orthogonal by Löwdin's method, and our own script averages over energy, so counts and shares are approximate.", "A shell's centre is the mean energy of the middle 80% of its filled states, over all its element's atoms, and its marks are the means around their 10% and 90% points. Its count includes its share of the bonds, so a formally empty shell has one too.", "What a shell has below the lowest energy that is counted, as in the 2s bands of N, O and F, is left out, so its count can be short.", "Energies are from the valence-band top, and states are counted down to −12 eV, or −17 for Ge 4s. A shell may have gaps between its marks, so its centre is a mean and needn't be a level. Weight in a distant band can pull a mark far out, and the centre too.", "The shares of the highest filled and the lowest empty state are means over any states that are degenerate with them. Those within 0.3 eV can differ, since a flatter band nearby can outweigh that state.", "The rest of the states lies in shells that aren't named, such as most elements' outer s, or in no orbital, as between the atoms.", "The remaining notes are on the crystal's structure and ground state.", "The gap of a halide in r²SCAN+rVV10 is typically 25 to 35% too narrow, by our tests."], "caution": "The crystal's structure or ground state is in some doubt; see the notes after the results.", "values": {"filled_shells": {"Ge 4s": {"electrons_per_atom": 0.5, "centre_eV": -6.61, "lower_mark_eV": -7.6, "upper_mark_eV": -5.2}, "Ge 4p": {"electrons_per_atom": 0.8, "centre_eV": -3.57, "lower_mark_eV": -4.9, "upper_mark_eV": -1.9}, "O 2p": {"electrons_per_atom": 4.9, "centre_eV": -1.66, "lower_mark_eV": -5.5, "upper_mark_eV": -0.2}, "F 2p": {"electrons_per_atom": 5.5, "centre_eV": -2.18, "lower_mark_eV": -4.4, "upper_mark_eV": -0.8}}, "shares_within_0.3_eV_of_the_valence_band_top_percent": {"O 2p": 79, "F 2p": 18, "Ge 4p": 1, "the rest": 1}, "shares_within_0.3_eV_of_the_conduction_band_bottom_percent": {"Ge 4s": 59, "F 2p": 10, "O 2p": 9, "Ge 4p": 4, "the rest": 18}, "shares_of_the_highest_filled_state_percent": {"O 2p": 83, "F 2p": 16, "the rest": 1}, "shares_of_the_lowest_empty_state_percent": {"Ge 4s": 61, "F 2p": 10, "O 2p": 9, "Ge 4p": 2, "the rest": 18}}, "structure": {"cell": {"a": 10.483, "b": 2.987, "c": 7.749, "beta": 121.35}, "sites": [["Ge", "4i", 0.0106, 0, 0.2531], ["O", "4i", 0.4116, 0, 0.1849], ["F", "4i", 0.1315, 0, 0.5106], ["F", "4i", 0.131, 0, 0.1653]], "relaxed_in": "r²SCAN+rVV10", "starting_structure": "a calculated one from the Open Quantum Materials Database"}, "ground_state": {"method": "r²SCAN+rVV10", "program": "our DFT code", "energy_above_hull_meV_per_atom": 78, "magnetic_order": "none"}, "notes_on_the_results": {"notes": ["The remaining notes are on the crystal's structure and ground state.", "The crystal's relaxation moved far from the starting structure.", "Another structure of this formula, one from our own calculations in space group P2_1/c, whose strongest bonds, judged by their lengths, form layers, lies 68 meV per atom below the crystal."]}, "run_times": {"this_property": ["Our DFT code, r²SCAN+rVV10 single point with density of states (8 atoms, 9×9×9 k-mesh, 20×20×20 k-mesh for the density of states): 40 s on 16 vCPUs (AMD EPYC)."]}}